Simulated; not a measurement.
{"formula": "YAgSe2", "space_group": "P2_12_12_1", "property": "band gap under pressure", "method": {"name": "r²SCAN, from cells of slightly less and more volume with the shape and atoms relaxed, at 0 K", "program": "dft", "known_error": "In our tests of r²SCAN on nine mostly stiff crystals without moments, the gap's dE/d ln V was on average 1.0 eV from the measured one and its dE/dP 7 meV per GPa, though a soft crystal's error per GPa can be many times that."}, "notes": ["The remaining notes are on the crystal's structure and ground state.", "A real form can lie above another if it is made at high pressure or temperature. DFT can also misrank two forms, as r²SCAN puts rutile above anatase, and hcp Co above bcc.", "r²SCAN puts Cu's and Ag's filled d levels too high, so such a compound's gap is typically 0.6 to 1.1 eV too narrow, and can close."], "structure": {"cell": {"a": 4.243, "b": 6.821, "c": 13.787}, "sites": [["Ag", "4a", 0.005, 0.2051, 0.3743], ["Y", "4a", 0.2302, 0.7055, 0.3725], ["Se", "4a", 0.2305, 0.5905, 0.7262], ["Se", "4a", 0.2349, 0.991, 0.5258]], "relaxed_in": "r²SCAN", "starting_structure": "a calculated one from the Materials Project"}, "values": {"gap_slope_with_pressure_meV_per_GPa": -47.5, "gap_slope_with_log_volume_eV": 2.68, "least_direct_gap_slope_with_log_volume_eV": 2.68, "hydrostatic_bulk_modulus_GPa": 56.4}, "ground_state": {"method": "r²SCAN", "program": "dft", "energy_above_hull_meV_per_atom": 10, "band_gap_eV": 1.57, "magnetic_order": "none"}, "notes_on_the_results": {"notes": ["With 2% less and more volume (steps of 0.02 in ln V), and the shape and atoms relaxed, the pressure changes by +1.17 and −1.09 GPa, which is a bulk modulus of 56.4 GPa. Each 1% of volume changes a by 0.42%, b by 0.38% and c by 0.20%.", "The r²SCAN gap changes by −56 meV when squeezed and by +51 meV when stretched, so dE/d ln V is 2.68 eV and dE/dP is −47.5 meV per GPa.", "The gap stays direct, so the least direct gap has nearly the same slope.", "The remaining notes are on the crystal's structure and ground state.", "The crystal lies 10 meV per atom above another structure of this formula, one built by analogy with a form of YAgTe₂, in space group P-42_1m."]}, "run_times": {"this_property": ["r²SCAN relaxation in a fixed cell, 6 runs (16 atoms, 96 k-points): from 34 s (2 steps) to 71 s (5 steps) on 16 vCPUs (AMD EPYC), summing to 4.8 min.", "r²SCAN single point with band energies, 3 runs (16 atoms, 24 k-points, bands at 39 k-points): 16 to 17 s each on 16 vCPUs (AMD EPYC), summing to 50 s.", "Together these used 90 vCPU-minutes."]}}